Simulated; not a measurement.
{"formula": "KAsF6", "space_group": "R-3m", "property": "point defect", "of": {"defect": "Ge on As's site"}, "method": {"name": "DD-RSH-CAM supercell at one k-point, with the atoms held where r²SCAN left them after a search in PBEsol, and corrected for its size", "program": "VASP 6.6.1, with our DFT code for the band gap and the permittivities, and pydefect 0.10.1 for the correction", "known_error": "Four deep acceptors' levels were 0.4 to 1.2 eV deeper than measured."}, "notes": ["Charges from +1 to −1 were calculated, in a supercell of 64 atoms whose images lie 9.8 Å apart. There, at one mean-value k-point, away from Γ, VASP relaxed ten defect structures with PBEsol, and then, with r²SCAN, the best at each charge that the defect held. A relaxation stops, often at its first step in the second functional, once it is predicted to gain under 4 meV more in the first or 8 meV in the second, and that gain is counted. One that runs out of steps may have up to 50 meV left. The size correction (after Kumagai and Oba) uses a static permittivity of 4.6 to 5.3 by axis.", "VASP then ran DD-RSH-CAM on four of the defect's structures and on the perfect cell, with the atoms held. Those are the states that were stable in r²SCAN or might become so, and the hybrid hasn't tested any other charge. The valence-band top is the perfect cell's highest level, moved by r²SCAN's step from its k-point to the true top, and the gap of 13.2 eV is DD-RSH-CAM's by our DFT code. DD-RSH-CAM's share of exact exchange falls from 100% at short range to 51% at long range, which is the inverse of the crystal's electronic permittivity, and is half way between at 0.3 Å.", "No charge more negative than −1 was calculated, so any level at which this Ge takes electrons into its own s shell is missing. This Ge has no valence electron left to give once the defect's charge is −1, so at +1 the further holes are on the host's atoms. Only the nearest neighbours are listed, so longer bonds may be left out.", "The remaining notes are on the crystal's structure and ground state.", "A measured crystal that otherwise matches it is reported with a distortion to a lower symmetry, which the calculated one lacks.", "The gap of a halide in r²SCAN is typically 25 to 35% too narrow, by our tests."], "caution": "Some of these results are doubtful; see the notes after them.", "structure": {"cell": {"a": 7.376, "c": 7.153}, "sites": [["K", "3a", 0, 0, 0], ["As", "3b", 0, 0, 0.5], ["F", "18h", 0.1104, 0.8896, 0.6424]], "relaxed_in": "r²SCAN", "starting_structure": "a calculated one from the Materials Project"}, "values": {"host_band_gap_eV": 13.22, "stable_charges": [1, 0, -1], "further_charges_may_be_stable": true, "transition_levels": [{"charges": "+1/0", "above_valence_band_eV": 4.27, "below_conduction_band_eV": 8.95}, {"charges": "0/-1", "above_valence_band_eV": 5.31, "below_conduction_band_eV": 7.9}]}, "ground_state": {"method": "r²SCAN", "program": "our DFT code", "energy_above_hull_meV_per_atom": 0, "magnetic_order": "none"}, "notes_on_the_results": {"notes": ["As the Fermi level rises through the gap, the defect's charge goes from +1 to 0, then −1. (+1/0) lies 4.27 eV above the valence-band top and 8.95 eV below the conduction-band bottom. (0/−1) lies 5.31 eV above the valence-band top and 7.90 eV below the conduction-band bottom.", "Counting from the valence-band top, the study from r²SCAN's energies, in HSE06's gap of 8.0 eV, has (0/−1) at 3.71 eV. That puts (0/−1) 4.25 eV below HSE06's conduction-band bottom. That study's energy at a charge of 0 isn't plain r²SCAN's, whose self-interaction tends to spread a carrier. The trapped hole's energy is taken from its orbital, as calculated in the same structure without that carrier.", "At a charge of −1, it has 6 F at 1.81 Å, where As had 6 F at 1.74 Å. At a charge of 0, with one unpaired electron and 96% of the atoms' spin on two F, it has 6 F at 1.76 to 1.92 Å, where As had 6 F at 1.74 Å. At a charge of +1, it has 4 F at 1.71 Å, where As had 6 F at 1.74 Å (of which 2 F are now 2.81 to 2.84 Å away), and lies 0.6 Å off the site, and 2 F atoms have moved 1.0 to 1.1 Å off their sites, and two F have formed a bond of 1.43 Å.", "At a charge of +1, DD-RSH-CAM leaves a force of 2.4 eV/Å, net of any in the perfect cell, on an atom, so that state might gain up to some tenths of an eV by relaxing. With self-interaction taken out, the study in r²SCAN traps a hole 3.71 eV from the valence-band top, at a charge of 0. Methods can differ by half an eV or more on such a carrier, even on one structure.", "No starting structure put a second hole into the first one's distortion, so a state with two may lie lower than any here, which would deepen its level or add one.", "In the study in r²SCAN, the last hole at a charge of +1 is bound hardly more deeply, if at all, than one that traps itself in the perfect crystal, which gains 1.40 eV with its self-interaction avoided. So it may belong or pass to the host, and that charge may not be stable. In our tests on seven alkali halides, DD-RSH-CAM's gap was within 0.45 eV of the measured one in five, and 0.8 and 1.3 eV too wide in the two fluorides. So this gap may be too wide, and levels may lie nearer one edge or both than is given.", "Another form of this crystal is 2 meV per atom lower, so this one may be unstable to a distortion that this supercell can't hold."]}, "run_times": {"this_property": ["Our DFT code, r²SCAN DFPT permittivity and Born charges with their ground state (8 atoms, 100 k-points, further k-points of its own for the field's response): 12 s on 4 vCPUs (Intel Xeon).", "Our DFT code, RPA@r²SCAN dielectric matrix at one q-point with its ground state (8 atoms, 2×2×2 k-mesh, 1,008 empty bands, 150 eV screening cutoff): 16 s on 16 vCPUs (Intel Xeon).", "Our DFT code, DD-RSH-CAM single point (8 atoms, 54 k-points): 8 s on 16 vCPUs (AMD EPYC).", "Our DFT code, r²SCAN single point (8 atoms, 100 k-points): 7 s on 4 vCPUs (AMD EPYC).", "Our DFT code, HSE06 single point (8 atoms, 54 k-points): 8 s on 16 vCPUs (AMD EPYC).", "Our DFT code, r²SCAN single point with band energies (8 atoms, 160 k-points, bands at 4 k-points): 10 s on 4 vCPUs (AMD EPYC).", "Our DFT code, r²SCAN DFPT Γ-point phonons, permittivity and Born charges with their ground state (8 atoms, 100 k-points, further k-points of its own for the field's response): 16 s on 16 vCPUs (AMD EPYC).", "pydefect, finite-size charge corrections, 18 runs: 2 to 3 s each on 4 vCPUs (AMD EPYC), summing to 44 s.", "Its runs, timed or not, include those on the perfect crystal, and the semilocal search for the defect's structures."]}}